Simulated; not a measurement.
{"molecule": "IrS", "what": "How iridium monosulfide ionises, takes up an electron and breaks into ions, in the gas", "formula": "IrS", "about": "Each species is calculated as one molecule in vacuum, in its lowest form found. Molecules are chosen to fill series, and some have never been made.", "series": ["The ions of MS, in the gas", "The ions of IrSₙ, in the gas", "Ions by the loss of S from MS, in the gas", "Ions by the loss of S from IrSₙ, in the gas"], "method": {"program": "PySCF 2.15.1, with density fitting. Our own code converges most of its orbitals, by direct minimisation, moves the atoms, and does some of its sums in a faster order.", "structures": "Relaxed in ωB97X-D3(BJ) and def2-TZVP (def2-SVP on C and H past 12 atoms), with core potentials beyond Kr, and with diffuse s and p functions for an anion. Differences of its forces gave the harmonic vibrations. Hirshfeld's charges and spins rest on spherical, spin-restricted Hartree–Fock atoms in their ground configurations, with fractional fillings.", "search": "A neutral's shapes, conformers and spins were searched with the learned potential OrbMol-v2, and then with DFT. Each ion was relaxed in its likely spins, first in def2-SVP, from the neutral's structure, from forms that the potential proposed and, with up to 8 atoms, from stretched and bent ones. It's the lowest form that any start reached, even if its bonds changed. Other isomers weren't searched for, and may lie lower.", "energies": "Differences of single points on those structures, with all electrons and scalar relativity (X2C), in x2c-TZVPPall with diffuse s, p and d functions (on H, x2c-TZVPall with a diffuse s). Each electronic state is the lowest found in ωB97X-D3(BJ), and the other methods start from it. Open shells are unrestricted, and so is a singlet where that was found to lower it. The main method is ωB97M-V, whose VV10 term is added after convergence, and B2GP-PLYP is a double hybrid. Each species has the spin that is lowest in ωB97M-V, unless all three other functionals put another lower. PBE0, and r²SCAN more so, tend to spread a hole or an extra electron too widely, which makes such ions too stable. An anion counts only if it holds its electron, in ωB97M-V and at its own structure, since the energy of one that doesn't depends on the basis.", "CCSD(T)": "On BHandHLYP's determinant of the same state, in x2c-QZVPPall with diffuse s to f functions (on H, x2c-TZVPPall with diffuse s and p). The empty orbitals are cut to the natural ones with fillings over about 10⁻⁴, and MP2 adds the rest. The valence is correlated, with the outer core of groups 1 to 12 and the filled d shell of groups 13 and 14. It isn't extrapolated to a complete basis.", "shared_terms": "Every method's value includes the same spin–orbit shift, from two-component X2C with Boettger's screening, in a split-valence basis, with 30% exact and 70% non-collinear Slater exchange, whose spin part is scaled where a transition metal's spin would otherwise change. In tests that scaling itself lowered a state by up to 0.14 eV (2% of an ionisation energy), and which states had it isn't recorded. The shift can also miss much of a degenerate level's lowering, which matters most in small radicals of heavy metals. Adiabatic values and thresholds are for 0 K, with the same unscaled zero-point energies. Vertical ones have none. An affinity is positive where the anion lies below the neutral."}, "checks_against_measurements": ["On 24 measured vertical ionisation energies of transition metals' compounds (d⁰ and d¹⁰ halides and oxides, metallocenes and two carbonyls), ωB97M-V is off by a mean of 0.22 eV (2.3%), which passes the limit of 5% that was set beforehand, as do its trends. It had no case like this one, so this counts as unchecked.", "On 23 measured adiabatic ionisation energies of transition metals' compounds (small oxides, carbonyls, Cp compounds and three monofluorides), ωB97M-V is off by a mean of 0.22 eV (2.9%), which passes the limit of 5% that was set beforehand, as do its trends. It had no case like this one, so this counts as unchecked.", "On 36 measured adiabatic electron affinities of transition metals' compounds (mostly oxides and carbonyls, with only two halides), ωB97M-V is off by a mean of 0.20 eV (9.8%), which passes the limit of 12% that was set beforehand, as do its trends. It had no case like this one, so this counts as unchecked.", "On 14 measured vertical detachment energies (two thirds of them of metal halides' closed-shell anions), ωB97M-V is off by a mean of 0.13 eV (2.7%), but that is too few to judge. It gave no value for 1 more. Its mean signed error is -2.0%, and its largest is 0.22 eV. Its differences between related molecules are 17% off, and 5 of the 5 that are clearly not zero have the right sign. The other methods' mean errors are PBE0-D3(BJ) 11.1% on 14, r²SCAN-D4 15.0% on 14, B2GP-PLYP-D3(BJ) 5.4% on 14, CCSD(T) 1.2% on 14.", "On 16 measured thresholds of dissociative ionisation (of halomethanes, three hydrides and three carbonyls), ωB97M-V is off by a mean of 0.25 eV (2.1%), which passes the limit of 3% that was set beforehand, as do its trends. It had no case like this one, so this counts as unchecked.", "Vertical affinities and the other thresholds have no check of their own."], "check_of_the_search": "120 of these molecules, of up to 25 atoms, were drawn at random and calculated again from other starts, with twice the search. Of 63 main-group ones, 59 kept their ionisation energies and adiabatic affinity within 0.05 eV (about 0.5% of an ionisation energy), and in 1 a value changed by over 0.2 eV or only one search found the ion. Of 57 with a transition metal, 54 kept their ionisation energies and adiabatic affinity within 0.05 eV (about 0.5% of an ionisation energy), and in none a value changed by over 0.2 eV or only one search found the ion.", "check_in_a_second_code": "Psi4 1.11 repeated ωB97M-V's single points for 56 small molecules drawn at random, from its own first guess and with no search for the electronic state. Of 99 adiabatic ionisation energies and affinities, 88 agree within 0.02 eV (about 0.2% of an ionisation energy, or 1% of an affinity), and 9 differ by over 0.1 eV. In 8 of those Psi4's total energies are the higher, as they would be if it stopped in a higher state. The median difference is 0.3 meV. ", "doubts": ["Some of these results are doubtful; see the notes after them."], "ionisation": {"vertical_ionisation_energy": {"eV": {"ωB97M-V": 8.77, "PBE0-D3(BJ)": 8.74, "r²SCAN-D4": 8.86, "B2GP-PLYP-D3(BJ)": 8.89, "CCSD(T)": 8.85}, "agreement": "They agree on its sign, and span 0.15 eV (2% of ωB97M-V's).", "of_which_eV": {"spin–orbit": -0.02}}, "adiabatic_ionisation_energy": {"eV": {"ωB97M-V": 8.77, "PBE0-D3(BJ)": 8.74, "r²SCAN-D4": 8.85, "B2GP-PLYP-D3(BJ)": 8.89, "CCSD(T)": 8.83}, "agreement": "They agree on its sign, and span 0.15 eV (2% of ωB97M-V's).", "of_which_eV": {"zero-point": 0.0, "spin–orbit": -0.02}}, "the_ion's_relaxation_from_the_neutral's_structure_in_ωB97M-V_eV": -0.01, "the_orbital_that_is_emptied_in_ωB97M-V": {"percent_on": {"Ir 6s": 49, "Ir 5d": 41, "S 3p": 10}, "rms_radius_Å": 1.5, "without_that_electron_it_is_a": "quintet"}}, "attachment": {"vertical_electron_affinity": {"eV": {"ωB97M-V": 1.86, "PBE0-D3(BJ)": 1.9, "r²SCAN-D4": 1.95, "B2GP-PLYP-D3(BJ)": 1.82, "CCSD(T)": 2.04}, "agreement": "They agree on its sign, and span 0.22 eV (12% of ωB97M-V's).", "of_which_eV": {"spin–orbit": 0.04}}, "adiabatic_electron_affinity": {"eV": {"ωB97M-V": 1.89, "PBE0-D3(BJ)": 1.93, "r²SCAN-D4": 1.98, "B2GP-PLYP-D3(BJ)": 1.83, "CCSD(T)": 2.07}, "agreement": "They agree on its sign, and span 0.24 eV (13% of ωB97M-V's).", "of_which_eV": {"zero-point": 0.01, "spin–orbit": 0.07}}, "anion's_vertical_detachment_energy": {"eV": {"ωB97M-V": 1.9, "PBE0-D3(BJ)": 1.94, "r²SCAN-D4": 1.98, "B2GP-PLYP-D3(BJ)": 1.83, "CCSD(T)": 2.07}, "agreement": "They agree on its sign, and span 0.24 eV (13% of ωB97M-V's).", "of_which_eV": {"spin–orbit": 0.06}}, "the_ion's_relaxation_from_the_neutral's_structure_in_ωB97M-V_eV": 0.0, "the_extra_electron's_orbital_in_the_relaxed_anion_in_ωB97M-V": {"percent_on": {"Ir 5d": 93, "S 3p": 6}, "rms_radius_Å": 1.2, "without_that_electron_it_is_a": "quartet"}}, "breaking": {"a_threshold_is": "The least energy that an electron has to bring, for two parts at rest in their lowest forms. An ion can appear later than that, since no barrier or rate of breaking is calculated, and attachment happens only at the molecule's resonances, which aren't calculated either. A negative threshold means that the step gives out energy. To break a bond into neutrals or an ion pair, an electron usually has to excite the molecule first, which can take several eV more than the energy given. Only the breaks that are listed were calculated, and another, such as one within a ligand or the loss of H2 or HX, may need less.", "breaks": [{"parts": [{"species": "Ir", "name": "iridium atom", "spins": {"Ir": "quartet", "Ir⁺": "quintet", "Ir⁻": "triplet"}, "in_ωB97M-V_eV": {"adiabatic ionisation energy": 8.86, "adiabatic electron affinity": 1.39}}, {"species": "S", "name": "sulfur atom", "spins": {"S": "triplet", "S⁺": "quartet", "S⁻": "doublet"}, "in_ωB97M-V_eV": {"adiabatic ionisation energy": 10.38, "adiabatic electron affinity": 2.13}}], "thresholds": [{"bond dissociation energy at 0 K": "IrS → Ir + S", "eV": {"ωB97M-V": 4.05, "PBE0-D3(BJ)": 4.21, "r²SCAN-D4": 4.62, "B2GP-PLYP-D3(BJ)": 4.34, "CCSD(T)": 4.22}, "agreement": "They agree on its sign, and span 0.57 eV (14% of ωB97M-V's).", "of_which_eV": {"zero-point": -0.04, "spin–orbit": -0.25}}, {"dissociative ionisation": "e⁻ + IrS → Ir⁺ + S + 2 e⁻", "eV": {"ωB97M-V": 12.92, "PBE0-D3(BJ)": 13.07, "r²SCAN-D4": 13.46, "B2GP-PLYP-D3(BJ)": 13.15, "CCSD(T)": 12.89}, "agreement": "They agree on its sign, and span 0.57 eV (4% of ωB97M-V's).", "of_which_eV": {"zero-point": -0.04, "spin–orbit": -0.19}, "dissociation_energy_of_IrS⁺_into_these_in_ωB97M-V_eV": 4.15}, {"dissociative ionisation": "e⁻ + IrS → Ir + S⁺ + 2 e⁻", "eV": {"ωB97M-V": 14.44, "PBE0-D3(BJ)": 14.61, "r²SCAN-D4": 14.99, "B2GP-PLYP-D3(BJ)": 14.6, "CCSD(T)": 14.46}, "agreement": "They agree on its sign, and span 0.55 eV (4% of ωB97M-V's).", "of_which_eV": {"zero-point": -0.04, "spin–orbit": -0.25}, "dissociation_energy_of_IrS⁺_into_these_in_ωB97M-V_eV": 5.67}, {"dissociative attachment": "e⁻ + IrS → Ir⁻ + S", "eV": {"ωB97M-V": 2.66, "PBE0-D3(BJ)": 2.8, "r²SCAN-D4": 3.03, "B2GP-PLYP-D3(BJ)": 2.84, "CCSD(T)": 2.56}, "agreement": "They agree on its sign, and span 0.47 eV (18% of ωB97M-V's).", "of_which_eV": {"zero-point": -0.04, "spin–orbit": -0.03}, "dissociation_energy_of_IrS⁻_into_these_in_ωB97M-V_eV": 4.55}, {"dissociative attachment": "e⁻ + IrS → Ir + S⁻", "eV": {"ωB97M-V": 1.93, "PBE0-D3(BJ)": 2.14, "r²SCAN-D4": 2.49, "B2GP-PLYP-D3(BJ)": 2.33, "CCSD(T)": 2.19}, "agreement": "They agree on its sign, and span 0.56 eV (29% of ωB97M-V's).", "of_which_eV": {"zero-point": -0.04, "spin–orbit": -0.27}, "dissociation_energy_of_IrS⁻_into_these_in_ωB97M-V_eV": 3.82}, {"ion pair": "e⁻ + IrS → Ir⁺ + S⁻ + e⁻", "eV": {"ωB97M-V": 10.79, "PBE0-D3(BJ)": 11.0, "r²SCAN-D4": 11.33, "B2GP-PLYP-D3(BJ)": 11.14, "CCSD(T)": 10.86}, "agreement": "They agree on its sign, and span 0.54 eV (5% of ωB97M-V's).", "of_which_eV": {"zero-point": -0.04, "spin–orbit": -0.21}}]}], "notes": ["In ωB97M-V the lowest dissociative ionisation here is e⁻ + IrS → Ir⁺ + S + 2 e⁻, at 12.92 eV. It's the lowest in the other methods too.", "In ωB97M-V the lowest dissociative attachment here is e⁻ + IrS → Ir + S⁻, at 1.93 eV. It's the lowest in the other methods too."]}, "structures": [{"species": "IrS", "spin": "quartet", "⟨S²⟩_in_ωB97M-V": 3.77, "spins_relaxed": ["doublet", "quartet", "sextet"], "electronic_energies_of_other_low_spins_over_this_one_eV": {"doublet": {"ωB97M-V": 0.47, "PBE0-D3(BJ)": 0.47, "r²SCAN-D4": 0.47, "B2GP-PLYP-D3(BJ)": 0.48, "note": "This is a mixture of spins (⟨S²⟩ is 1.77 in ωB97M-V), so the pure doublet's gap may differ much."}}, "starts_relaxed": {"by the learned potential": 26, "by DFT": 9}, "in_ωB97X-D3(BJ)": {"parts": [{"part": "Ir", "count": 1, "Hirshfeld_charge_e": 0.1, "Hirshfeld_spin": 2.07}, {"part": "S", "count": 1, "distances_Å": {"Ir–S": 2.046}, "Hirshfeld_charge_e": -0.1, "Hirshfeld_spin": 0.93}], "zero_point_energy_eV": 0.035, "harmonic_wavenumbers_cm⁻¹": "566", "atoms_Å": "Ir 0.000 0.000 0.000; S 0.199 0.519 1.969"}}, {"species": "IrS⁺", "spin": "quintet", "⟨S²⟩_in_ωB97M-V": 6.01, "spins_relaxed": ["singlet", "triplet", "quintet"], "electronic_energies_of_other_low_spins_over_this_one_eV": {"triplet": {"ωB97M-V": 0.4, "PBE0-D3(BJ)": 0.44, "r²SCAN-D4": 0.42, "B2GP-PLYP-D3(BJ)": 0.49, "note": "This is a mixture of spins (⟨S²⟩ is 2.92 in ωB97M-V), so the pure triplet's gap may differ much."}, "singlet": {"ωB97M-V": 0.45, "PBE0-D3(BJ)": 0.48, "r²SCAN-D4": 0.45, "B2GP-PLYP-D3(BJ)": 0.56, "note": "This is a mixture of spins (⟨S²⟩ is 2.02 in ωB97M-V), so the pure singlet's gap may differ much."}}, "starts_relaxed": {"by DFT": 12}, "in_ωB97X-D3(BJ)": {"parts": [{"part": "Ir", "count": 1, "Hirshfeld_charge_e": 0.74, "Hirshfeld_spin": 2.62}, {"part": "S", "count": 1, "distances_Å": {"Ir–S": 2.077}, "Hirshfeld_charge_e": 0.26, "Hirshfeld_spin": 1.38}], "zero_point_energy_eV": 0.032, "harmonic_wavenumbers_cm⁻¹": "519", "atoms_Å": "Ir 0.000 0.000 0.000; S 0.165 0.478 2.015"}}, {"species": "IrS⁻", "spin": "triplet", "⟨S²⟩_in_ωB97M-V": 2.01, "spins_relaxed": ["singlet", "triplet", "quintet"], "electronic_energies_of_other_low_spins_over_this_one_eV": {"singlet": {"ωB97M-V": 0.27, "PBE0-D3(BJ)": 0.24, "r²SCAN-D4": 0.19, "B2GP-PLYP-D3(BJ)": 0.14, "note": "This is a mixture of spins (⟨S²⟩ is 1.04 in ωB97M-V), so the pure singlet's gap may differ much. It's probably about twice as large."}, "quintet": {"ωB97M-V": 0.37, "PBE0-D3(BJ)": 0.42, "r²SCAN-D4": 0.43, "B2GP-PLYP-D3(BJ)": 0.46}}, "starts_relaxed": {"by DFT": 12}, "in_ωB97X-D3(BJ)": {"parts": [{"part": "Ir", "count": 1, "Hirshfeld_charge_e": -0.5, "Hirshfeld_spin": 1.55}, {"part": "S", "count": 1, "distances_Å": {"Ir–S": 2.073}, "Hirshfeld_charge_e": -0.5, "Hirshfeld_spin": 0.45}], "zero_point_energy_eV": 0.03, "harmonic_wavenumbers_cm⁻¹": "477", "atoms_Å": "Ir 0.000 0.000 0.000; S 0.161 0.572 1.986"}}], "notes_on_the_results": {"doubts": ["CCSD(T) is unsure, since its triples move it by 0.70 eV for e⁻ + IrS → Ir⁺ + S + 2 e⁻ (and over 0.6 eV for 1 more threshold).", "The spin–orbit shift, which is only rough for a transition metal's ions, is 0.27 eV for e⁻ + IrS → Ir + S⁻ (and over 0.1 eV for 4 more thresholds).", "The methods disagree on the spin of Ir⁺: the triplet is lower in ωB97M-V, by up to 0.13 eV. The relaxed Ir⁺ is taken as the quintet in every method."]}, "run_times": ["search over shapes, conformers and spins, with the learned potential OrbMol-v2 (2 atoms): 14 s on 4 vCPUs (AMD EPYC).", "ωB97X-D3(BJ) relaxations of a neutral species, with its vibrations, and its single points in four functionals and with spin–orbit coupling, and its ions at that structure, its Hartree–Fock orbitals and its dipole in small fields, in PySCF, 3 runs (1 to 2 atoms): 23 to 598 s each on 4 vCPUs (AMD EPYC).", "CCSD(T) in a quadruple-zeta basis, in PySCF, 3 runs (2 atoms): 96 to 309 s each on 8 vCPUs (AMD EPYC).", "ωB97X-D3(BJ) relaxations of a cation, with its vibrations, and its single points in four functionals and with spin–orbit coupling, in PySCF, 3 runs (1 to 2 atoms): 10 to 303 s each on 4 vCPUs (AMD EPYC).", "ωB97X-D3(BJ) relaxations of an anion, with its vibrations, and its single points in four functionals and with spin–orbit coupling, in PySCF, 3 runs (1 to 2 atoms): 16 to 481 s each on 4 vCPUs (AMD EPYC, Intel Xeon).", "CCSD(T) in a quadruple-zeta basis, in PySCF, 6 runs (1 atoms): 6 to 87 s each on 4 vCPUs (AMD EPYC)."]}